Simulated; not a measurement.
{"formula": "MgGeO3", "space_group": "Cmcm", "property": "Seebeck coefficient against doping and temperature", "of": {"carriers": "holes"}, "method": {"name": "Boltzmann equation at a constant relaxation time, on HSE06's bands with spin–orbit coupling, as our own script fitted them to its levels and r²SCAN's", "program": "The DFT code and BoltzTraP2 26.3.1"}, "notes": ["BoltzTraP2 interpolated the bands from 352 k-points that symmetry leaves distinct, and misses further points near the edges by about 1 meV.", "Each mass is that of one parabolic band with as many holes and the same conductivity or Seebeck coefficient.", "The values without an axis are for grains of all orientations side by side.", "While one sign of carrier conducts, the coefficient depends on how the relaxation time changes with energy, and not on its length. The second set of values has scattering in proportion to the density of states, which in doped crystals missed measurements by more, nearly always falling short, and sometimes had the wrong sign.", "Doping only moves the Fermi level in the static crystal's bands, which is crude at 10²¹ per cm³. Phonon drag and polarons are left out, and whether the crystal can be so doped or so heated isn't calculated.", "The remaining notes are on the crystal's structure and ground state.", "The gap in r²SCAN is typically 20 to 30% too narrow, by our tests."], "caution": "Some of these results are doubtful; see the notes after them.", "values": {"net_doping_per_cm3": [1e+18, 1e+19, 1e+20, 1e+21], "seebeck_coefficient_microvolt_per_K": {"300 K": [645, 448, 257, 123], "600 K": [788, 590, 395, 220], "900 K": [859, 661, 463, 273]}, "seebeck_coefficient_with_scattering_by_density_of_states_microvolt_per_K": {"300 K": [572, 375, 185, 35], "600 K": [680, 482, 287, 113], "900 K": [757, 558, 362, 177]}, "seebeck_coefficient_by_axis_microvolt_per_K": {"a": {"300 K": [666, 469, 280, 134], "600 K": [794, 596, 399, 216], "900 K": [855, 657, 459, 266]}, "b": {"300 K": [631, 433, 242, 93], "600 K": [748, 550, 354, 178], "900 K": [818, 620, 422, 234]}, "c": {"300 K": [642, 445, 254, 129], "600 K": [799, 601, 406, 234], "900 K": [871, 673, 475, 284]}}, "conductivity_over_relaxation_time_1e18_per_ohm_m_s": {"300 K": [0.015, 0.15, 1.4, 12], "600 K": [0.012, 0.12, 1.2, 11], "900 K": [0.0098, 0.098, 0.98, 9.4]}, "conductivity_over_relaxation_time_by_axis_1e18_per_ohm_m_s": {"a": {"300 K": [0.01, 0.1, 1.0, 10], "600 K": [0.0091, 0.091, 0.91, 8.7], "900 K": [0.0076, 0.076, 0.76, 7.3]}, "b": {"300 K": [0.01, 0.1, 0.97, 7.1], "600 K": [0.0064, 0.064, 0.63, 5.2], "900 K": [0.0044, 0.044, 0.43, 3.9]}, "c": {"300 K": [0.024, 0.24, 2.4, 19], "600 K": [0.02, 0.2, 2.0, 19], "900 K": [0.018, 0.18, 1.7, 17]}}, "fermi_level_below_the_valence_band_top_eV": {"300 K": [-0.13, -0.07, 0.0, 0.09], "600 K": [-0.33, -0.21, -0.09, 0.05], "900 K": [-0.56, -0.38, -0.2, -0.02]}, "conductivity_mass_in_electron_masses": {"300 K": [1.9, 1.9, 1.9, 2.3], "600 K": [2.4, 2.4, 2.4, 2.6], "900 K": [2.9, 2.9, 2.9, 3.0]}, "seebeck_mass_in_electron_masses": {"300 K": [3.2, 3.2, 3.3, 4.7], "600 K": [4.9, 4.9, 5.0, 5.7], "900 K": [5.6, 5.7, 5.7, 5.9]}, "highest_power_factor_over_relaxation_time_1e10_W_per_m_K2_s": {"300 K": 19, "600 K": 53, "900 K": 70}, "doping_at_that_power_factor_per_cm3": {"300 K": 1e+21, "600 K": 1e+21, "900 K": 1e+21}, "seebeck_coefficient_at_that_power_factor_microvolt_per_K": {"300 K": 123, "600 K": 220, "900 K": 273}, "gap_of_these_bands_eV": 4.73}, "structure": {"cell": {"a": 2.809, "b": 9.342, "c": 6.931}, "sites": [["Mg", "4c", 0, 0.26, 0.25], ["Ge", "4a", 0, 0, 0], ["O", "4c", 0, 0.9169, 0.25], ["O", "8f", 0, 0.3691, 0.5599]], "relaxed_in": "r²SCAN", "starting_structure": "a calculated one from the Materials Project"}, "ground_state": {"method": "r²SCAN", "program": "dft", "energy_above_hull_meV_per_atom": 140, "magnetic_order": "none"}, "notes_on_the_results": {"notes": ["The bands are r²SCAN's, corrected by a fit to HSE06's own levels at 60 k-points. Near the edges the fit misses a point that is left out of it by about 4 meV, on average.", "The bands have a gap of 4.73 eV, against a gap of 3.68 eV in r²SCAN with spin–orbit coupling.", "Within 0.3 eV of their top, the valence bands have maxima at a point near k = (0.08, 0.01, 0) (2 valleys), at a point near k = (0.4, 0.04, 0.43) (4 valleys, 0.15 eV lower) and at a point near k = (0.3, 0, 0.5) (2 valleys, 0.17 eV lower). Here k is in the reciprocal axes of the conventional cell. Valleys with a barrier of under 15 meV between them count as one.", "The highest power factor is sought among the dopings of 10¹⁷ to 10²¹ per cm³ that give the coefficient the carriers' own sign, and leave the Fermi level within 0.5 eV of the gap. At 300, 600 and 900 K it is still rising at one of those limits.", "The remaining notes are on the crystal's structure and ground state.", "The crystal lies 140 meV per atom above another structure of this formula, a measured one (COD 9000963) in space group C2/c."], "on_the_method": {"known_error": "In our only tests with gaps over 1 eV in r²SCAN, on three oxides and TiCoSb, whose gaps reach 2.2 eV, it fell short of all 14 measured coefficients, typically by a third."}}, "run_times": {"this_property": ["r²SCAN+SOC single point with band energies, 5 runs (10 atoms, 120 k-points): from 8 s (bands at 17 k-points) to 14 s (bands at 111 k-points) on 16 vCPUs (AMD EPYC), summing to 53 s.", "Gaussian-process model of a hybrid's correction to the bands, 3 runs: 2 s each on 4 vCPUs (AMD EPYC), summing to 6 s.", "HSE06+SOC single point with band energies, 2 runs (10 atoms, 48 k-points, light settings): 53 s (bands at 24 k-points) and 55 s (bands at 19 k-points) on 16 vCPUs (AMD EPYC).", "BoltzTraP2, band interpolation and Boltzmann transport (10 atoms, 8 bands, 352 irreducible k-points): 7 s on 4 vCPUs (AMD EPYC).", "BoltzTraP2, band interpolation and search for valleys (10 atoms, 8 bands, 352 irreducible k-points): 4 s on 4 vCPUs (AMD EPYC).", "Together these used 44 vCPU-minutes."]}}